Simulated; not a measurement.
{"property": "core-level binding energies and their shifts (XPS)", "surface": "α-cristobalite SiO₂(101) with 4.9 single silanols per nm²", "species": "What this step leaves on the surface.", "step": "Co-reactant's ligand exchange, on α-cristobalite SiO₂(101) with 4.9 single silanols per nm²: first Zr(NMe₂)₄ binds at O–H and loses NMe₂ as HNMe₂; and in this step H₂O replaces the grafted group's NMe₂ with OH, releasing HNMe₂", "equation": "O–Zr(NMe₂)₃* + H₂O → O–Zr(NMe₂)₂(OH)* + HNMe₂", "notation": "A star marks what is bound to the surface. The atoms before a grafted atom count the surface's hydrogens that its ligands have taken, and it may be bonded to more. NMe₂ is dimethylamido.", "molecules": ["Zr(NMe₂)₄, tetrakis(dimethylamido)zirconium (TDMAZ)", "H₂O, water", "HNMe₂, dimethylamine"], "structure_from": "r²SCAN+rVV10 in our DFT code relaxed it, after a search with a learned potential. Nothing here shows that the step occurs, and the product may have lower forms.", "series": ["Core levels after a step on several surfaces: first Zr(NMe₂)₄ binds at X–H and loses NMe₂ as HNMe₂; and in this step H₂O replaces the grafted group's NMe₂ with OH, releasing HNMe₂, changing the surface", "Core levels after a step on α-cristobalite SiO₂(101) with 4.9 single silanols per nm²: first M(NMe₂)₄ binds at O–H and loses NMe₂ as HNMe₂; and in this step H₂O replaces the grafted group's NMe₂ with OH, releasing HNMe₂, changing the central atom M", "Core levels after a step on α-cristobalite SiO₂(101) with 4.9 single silanols per nm²: first ZrL₄ binds at O–H and loses L as HL; and in this step H₂O replaces the grafted group's L with OH, releasing HL, changing the ligand L", "Core levels after a step on α-cristobalite SiO₂(101) with 4.9 single silanols per nm²: first a precursor of Zr binds at O–H and loses NMe₂ as HNMe₂; and in this step H₂O replaces the grafted group's NMe₂ with OH, releasing HNMe₂, changing the rest of the precursor", "Core levels after a step on α-cristobalite SiO₂(101) with 4.9 single silanols per nm²: first Zr(NMe₂)₄ binds at O–H and loses NMe₂ as HNMe₂; and in this step HY replaces the grafted group's NMe₂ with Y, releasing HNMe₂, changing the molecule HY", "Core levels after a step on α-cristobalite SiO₂(101) with 4.9 single silanols per nm²: H₂O replaces one NMe₂ of grafted Zr(NMe₂)₄ after another, changing the number of ligands already replaced"], "slab": "The slab was cut from the bulk crystal, with two sheets of tetrahedra. Its lowest layers are held at the bulk's places, and their cut bonds are capped with H. Its top was annealed with the learned potential PET-MAD-S 1.6, and r²SCAN+rVV10 then chose among several forms. Here its cell has 65 O, 32 Si, 28 H, Zr, 4 C and 2 N in all, on 1.63 nm², which makes 0.61 of the added species per nm².", "definition": "A binding energy is the energy that takes one electron out of that atom's core shell, with the other electrons relaxed and the nuclei held, as in the main line of an X-ray photoelectron spectrum (XPS). It counts from the clean face's vacuum level, with the substrate's own lines held where they are on the clean face, as spectra are aligned in practice. A measured spectrum counts from the sample's Fermi level, and so lies several eV lower, so it's the distances between the lines here, the substrate's included, that compare with one. A shift is this line less the other, so that a positive one is a higher binding energy. Its initial-state part is the change in the depth of the shell's Kohn–Sham level without a hole, and its final-state part is the rest, which is negative where the hole is better screened. Satellites, multiplets and vibrations are left out.", "method": "Plane-wave PAW DFT in VASP 6.6.1, in r²SCAN, HSE06 and PBEsol, all on that one structure, with a cutoff of 450 eV, real-space projectors, Gaussian smearing of 0.05 eV, the Γ point, and the Coulomb kernel cut off across the vacuum. The PAW files are O, Si_GW, H, Zr_sv, C and N_GW. Each energy is the difference of two self-consistent total energies, with and without the hole (ΔSCF). The hole is spherical and has no spin, and the rest of the core is frozen. The runs have no spin. The electron leaves the slab. Our own classical correction turns the thin slab, with a hole in every cell, into a thick solid with one hole. It treats the hole as a charge in a layered dielectric (after Komsa and Pasquarello, Phys. Rev. Lett. 110, 095505, 2013), whose permittivity is the slab's own answer to a field in r²SCAN. With a hole the bands' fillings are held, with few or no empty bands, so VASP's warnings of too few bands and of their order are expected. The energy is minimised until a step gains under 3 meV, or for at most 16 steps (twice, if those still gain over 30), in PBEsol from the ground state's orbitals, and then in each other functional from the last one's. That aims at the state which grows out of the ground state, though where the hole pulls an empty level down, electrons can drift into it. Charges are Bader's, from critic2, and count the hole's own. They're only a rough guide to a shift, since a hole makes its atom's basin swell, and the border between two atoms of one element moves easily. So a species' gain of Bader electrons overstates what the hole draws from the slab, most of all where its atom is bonded to the surface. A bond here is a distance within about 0.4 Å of the sum of two covalent radii.", "scale": "The calculation gives only differences, so each functional is made to match one measured line of each element, which no shift depends on: Zr 3d5/2 at 178.8 eV from the Fermi level in zirconium (as given by the X-Ray Data Booklet), with HSE06 made to match r²SCAN on ZrCl4 gas instead; O 1s at 539.9 eV in H2O gas (as given by Ozaki et al., 2016); N 1s at 405.52 eV in NH3 gas (as given by Jana and Herbert, 2023); C 1s at 290.84 eV in CH4 gas (as given by Wang and Chong, 2025); Si 2p3/2 at 107.1 eV in SiH4 gas (our estimate from the 107.3 eV that Ozaki et al., 2016 give for Si 2p, which we take for the doublet's centre). ", "known_errors": "Our lab check was on OH, water and small molecules on oxides, half of them on TiO₂. r²SCAN missed 14 measured shifts between two lines of one element in one sample by 0.30 eV on average, or 11% of their mean size (HSE06 by 0.31 eV and PBEsol by 0.29 eV), and by 1.1 at most, and had the right sign in 14 of the 14 of 0.2 eV or more. It missed 4 distances between lines of unlike elements by 0.34 eV on average, or 0.16% (HSE06 by 0.26 eV and PBEsol by 0.53 eV), and by 0.5 at most. That met our own marks. It had no case like this one, with such a species on this sort of substrate, so these values' errors may be larger. A transition metal's own line in a compound is less sure: r²SCAN missed 6 measured shifts of Ti, Cr, Fe and Co between gases by 0.45 eV on average, or 18% (HSE06 by 0.30 eV). The scale of Zr is set in a metallic crystal, and carries over to other materials less well. On such scales r²SCAN's binding energies of gases were off from measurements by -0.1 to +0.1 eV for Sn, -1.2 to -0.3 eV for Ti, -1.1 to -0.3 eV for Cr, +0.3 to +0.4 eV for Fe and +0.2 to +0.9 eV for Co (at most 0.3%), and no other element was tested. A distance between such a line and another element's has that error too, and shifts between like compounds should be surer. On the molecules by which we chose the PAW files, r²SCAN's shifts differed on average from those of all-electron PySCF, whose whole core relaxes, by 0.05 eV for Zr (2%; 4 molecules; 0.05 eV in the final-state part alone), 0.03 eV for O (2%; 8 molecules; 0.05 eV in the final-state part alone), 0.04 eV for N (1%; 8 molecules; 0.02 eV in the final-state part alone), 0.05 eV for C (1%; 10 molecules; 0.03 eV in the final-state part alone) and 0.18 eV for Si (7%; 6 molecules; 0.11 eV in the final-state part alone). In tests on a few insulators and semiconductors, a line moved by 0.03 eV on average and 0.16 at most with the holes twice as far apart, at the same coverage (21 holes, in PBEsol); by 0.03 eV on average and 0.10 at most with a thicker slab (9 holes, in PBEsol); by 0.01 eV on average and 0.08 at most with a finer k-mesh (15 holes, in PBEsol); by 0.03 eV on average and 0.13 at most with a cutoff of 600 eV and exact projectors (9 holes, in r²SCAN). Between our thin slabs of one compound, the distance of the substrate's own lines from each other varies by up to about 0.4 eV (0.7 in SrTiO₃). No shift of a surface species from a free molecule was checked against measurements, and such a one also has the error of the face's vacuum level. The lines are for this coverage, and include the field of the species in the other cells. In three PBEsol tests outside metals, a quarter of the coverage moved a line by 0.14 to 0.37 eV, or 14 to 27% of the species' change to the vacuum level. A line also depends on its structure: bonds 0.02 Å shorter moved one molecule's Hf 4f by 0.22 eV.", "doubts_on_the_structure": ["Each line's atom is described by its bonds in the structure that was used."], "substrate": {"about": "Its own lines are of a hole on one atom near the clean slab's middle, which is only 4 Å under its outermost atoms, moved by their initial-state shifts to the mean of that element's atoms there.", "binding_energy_eV": {"Si 2p3/2": {"r²SCAN": 108.64, "HSE06": 108.69, "PBEsol": 108.4}, "O 1s": {"r²SCAN": 537.97, "HSE06": 537.95, "PBEsol": 537.94}}, "electronic_permittivity_in_the_slab's_middle_in_r²SCAN": 2.2, "change_of_the_vacuum_level_from_the_clean_face's_in_r²SCAN_eV": -0.69}, "lines": [{"line": "Zr 3d5/2", "atom": "Zr1", "which_is": "Zr in C4H13N2OZr, bonded to 2 N and O, and to 2 O of the surface", "atoms_like_it_with_itself": 1, "bond_lengths_ang": {"N": [2.02, 2.12], "O": [2.07], "surface O": [1.97, 2.43]}, "height_over_the_clean_face's_outermost_heavy_atom_ang": 1.2, "binding_energy_eV": {"r²SCAN": 187.04, "HSE06": 187.06, "PBEsol": 186.72}, "shifts": [{"from": "free Zr(NMe2)4's Zr bonded to 4 N", "eV": {"r²SCAN": 1.82, "HSE06": 1.84, "PBEsol": 1.79}, "initial-state_part_in_r²SCAN_eV": 2.04, "final-state_part_in_r²SCAN_eV": -0.22}], "in_r²SCAN": {"bader_charge_without_and_with_the_hole_e": [2.51, 2.48], "species'_gain_of_bader_electrons_with_the_hole": 0.28, "correction_for_the_hole's_images_already_included_eV": 2.24}}, {"line": "O 1s", "atom": "O2", "which_is": "O in C4H13N2OZr, bonded to H and Zr", "atoms_like_it_with_itself": 1, "bond_lengths_ang": {"H": [0.96], "Zr": [2.07]}, "hydrogen_bonds": ["accepted from O, 1.83 Å from the H"], "height_over_the_clean_face's_outermost_heavy_atom_ang": 1.5, "binding_energy_eV": {"r²SCAN": 537.37, "HSE06": 537.37, "PBEsol": 537.42}, "shifts": [{"from": "the substrate's own line", "eV": {"r²SCAN": -0.6, "HSE06": -0.59, "PBEsol": -0.53}, "initial-state_part_in_r²SCAN_eV": -0.39, "final-state_part_in_r²SCAN_eV": -0.21}, {"from": "free H2O's O bonded to 2 H", "eV": {"r²SCAN": -2.53, "HSE06": -2.53, "PBEsol": -2.48}, "initial-state_part_in_r²SCAN_eV": 0.2, "final-state_part_in_r²SCAN_eV": -2.73}], "in_r²SCAN": {"bader_charge_without_and_with_the_hole_e": [-1.29, -0.81], "species'_gain_of_bader_electrons_with_the_hole": 0.15, "correction_for_the_hole's_images_already_included_eV": 2.23}}, {"line": "N 1s", "atom": "N3", "which_is": "N in C4H13N2OZr, bonded to 2 C and Zr", "atoms_like_it_with_itself": 2, "bond_lengths_ang": {"C": [1.46, 1.47], "Zr": [2.12]}, "hydrogen_bonds": ["accepted from O, 1.89 Å from the H"], "height_over_the_clean_face's_outermost_heavy_atom_ang": 1.8, "binding_energy_eV": {"r²SCAN": 403.42, "HSE06": 403.48, "PBEsol": 403.59}, "shifts": [{"from": "free Zr(NMe2)4's N bonded to 2 C and Zr", "eV": {"r²SCAN": 0.57, "HSE06": 0.6, "PBEsol": 0.58}, "initial-state_part_in_r²SCAN_eV": 1.12, "final-state_part_in_r²SCAN_eV": -0.55}], "in_r²SCAN": {"bader_charge_without_and_with_the_hole_e": [-1.31, -1.21], "species'_gain_of_bader_electrons_with_the_hole": 0.15, "range_of_the_like_atoms'_initial-state_shifts_from_this_one_eV": [0.0, 0.1], "correction_for_the_hole's_images_already_included_eV": 2.25}}, {"line": "C 1s", "atom": "C4", "which_is": "C in C4H13N2OZr, bonded to 3 H and N", "atoms_like_it_with_itself": 3, "bond_lengths_ang": {"H": [1.09, 1.1, 1.1], "N": [1.47]}, "height_over_the_clean_face's_outermost_heavy_atom_ang": 2.9, "binding_energy_eV": {"r²SCAN": 291.04, "HSE06": 291.06, "PBEsol": 291.01}, "shifts": [{"from": "free Zr(NMe2)4's C bonded to 3 H and N (the mean of 8 such atoms, at 290.89 eV in r²SCAN, which lie from 290.81 to 290.98)", "eV": {"r²SCAN": 0.15, "HSE06": 0.14, "PBEsol": 0.14}, "initial-state_part_in_r²SCAN_eV": 0.67, "final-state_part_in_r²SCAN_eV": -0.52}], "in_r²SCAN": {"bader_charge_without_and_with_the_hole_e": [0.34, -0.78], "species'_gain_of_bader_electrons_with_the_hole": 0.1, "range_of_the_like_atoms'_initial-state_shifts_from_this_one_eV": [-0.09, 0.08], "correction_for_the_hole's_images_already_included_eV": 2.33}}, {"line": "C 1s", "atom": "C5", "which_is": "C in C4H13N2OZr, bonded to 3 H and N", "atoms_like_it_with_itself": 1, "bond_lengths_ang": {"H": [1.1, 1.1, 1.1], "N": [1.45]}, "height_over_the_clean_face's_outermost_heavy_atom_ang": 3.9, "binding_energy_eV": {"r²SCAN": 291.64, "HSE06": 291.65, "PBEsol": 291.62}, "shifts": [{"from": "free Zr(NMe2)4's C bonded to 3 H and N (the mean of 8 such atoms, at 290.89 eV in r²SCAN, which lie from 290.81 to 290.98)", "eV": {"r²SCAN": 0.75, "HSE06": 0.73, "PBEsol": 0.75}, "initial-state_part_in_r²SCAN_eV": 1.23, "final-state_part_in_r²SCAN_eV": -0.48}], "in_r²SCAN": {"bader_charge_without_and_with_the_hole_e": [0.35, -0.74], "species'_gain_of_bader_electrons_with_the_hole": 0.12, "correction_for_the_hole's_images_already_included_eV": 2.4}}, {"line": "O 1s", "atom": "O6", "which_is": "surface O bonded to H and Si, and to Zr of the species", "atoms_like_it_with_itself": 1, "bond_lengths_ang": {"H": [0.97], "Si": [1.65], "species Zr": [2.43]}, "height_over_the_clean_face's_outermost_heavy_atom_ang": 0.0, "binding_energy_eV": {"r²SCAN": 539.27, "HSE06": 539.29, "PBEsol": 539.17}, "shifts": [{"from": "the substrate's own line", "eV": {"r²SCAN": 1.3, "HSE06": 1.34, "PBEsol": 1.23}, "initial-state_part_in_r²SCAN_eV": 1.1, "final-state_part_in_r²SCAN_eV": 0.2}], "in_r²SCAN": {"bader_charge_without_and_with_the_hole_e": [-1.46, null], "correction_for_the_hole's_images_already_included_eV": 2.1}}, {"line": "O 1s", "atom": "O7", "which_is": "surface O bonded to Si, and to Zr of the species", "atoms_like_it_with_itself": 1, "bond_lengths_ang": {"Si": [1.61], "species Zr": [1.97]}, "height_over_the_clean_face's_outermost_heavy_atom_ang": -0.4, "binding_energy_eV": {"r²SCAN": 536.82, "HSE06": 536.81, "PBEsol": 536.86}, "shifts": [{"from": "the substrate's own line", "eV": {"r²SCAN": -1.15, "HSE06": -1.15, "PBEsol": -1.08}, "initial-state_part_in_r²SCAN_eV": -0.41, "final-state_part_in_r²SCAN_eV": -0.74}], "in_r²SCAN": {"bader_charge_without_and_with_the_hole_e": [-1.47, -0.84], "correction_for_the_hole's_images_already_included_eV": 2.1}}], "agreement_of_the_functionals": {"shifts_whose_sign_they_agree_on": 8, "shifts_whose_sign_they_disagree_on": 0, "their_mean_span": "0.05 eV, or 4% of the shifts' mean size"}, "clean_face's_top_atoms'_binding_energies_in_r²SCAN_eV": ["O bonded to H and Si, 0.3 Å deep: 538.52", "O bonded to 2 Si, 1.3 Å deep: 538.13", "O bonded to 2 Si, 1.9 Å deep: 538.04", "O bonded to 2 Si, 2.9 Å deep: 537.98"], "structure": {"about": "In Å, with z along the outward normal. The atoms with lines are numbered, and the rest of the species and the slab's nearest atoms follow.", "cell_ang": [[12.857, 0.0, 0.0], [-2.052, 12.692, 0.0], [0.0, 0.0, 23.0]], "atoms": ["Zr1 0.00 0.00 0.00", "O2 1.36 -1.54 0.27", "N3 0.11 2.03 0.62", "C4 -0.75 2.52 1.69", "C5 -0.88 -0.81 2.68", "O6 2.09 0.38 -1.18", "O7 -1.12 -0.08 -1.61", "C 1.23 2.96 0.46", "H 1.92 2.64 -0.32", "H 1.80 3.06 1.39", "H 0.87 3.96 0.20", "H -1.63 1.88 1.81", "H -0.22 2.55 2.65", "H -1.10 3.54 1.48", "C -2.72 -1.16 1.17", "N -1.36 -0.69 1.32", "H -3.05 -1.05 0.13", "H -2.81 -2.22 1.44", "H -3.42 -0.60 1.81", "H 0.15 -0.44 2.77", "H -1.49 -0.23 3.39", "H -0.88 -1.86 3.03", "H 1.21 -2.20 0.95", "H 2.63 -0.34 -0.81", "Si -1.36 -0.72 -3.06", "Si 2.45 1.01 -2.67", "H 2.05 -2.71 -0.97", "H -0.99 2.83 -0.69", "O 1.11 1.82 -3.01", "O -0.82 0.35 -4.17", "O -0.51 -2.10 -3.17", "O 3.72 1.98 -2.55", "O 2.67 -0.19 -3.72", "O -2.90 -1.11 -3.36", "O -1.64 3.42 -1.16", "O 2.59 -3.37 -1.45", "O -0.02 5.08 -2.54", "Si -0.08 1.78 -4.12", "Si -1.30 4.10 -2.59", "O -5.39 -1.20 -2.53"]}, "run_times": ["the ground state of a slab in VASP, in PBEsol and then r²SCAN and then HSE06, with its answer to a field (132 atoms): 1,041 s on 16 vCPUs (AMD EPYC).", "a core hole of a slab in VASP, in PBEsol and then r²SCAN and then HSE06, 7 runs (132 atoms): 618 to 1,046 s each on 16 vCPUs (AMD EPYC, Intel Xeon)."]}